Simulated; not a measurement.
{"material": "NiSi2", "structure_type": "fluorite", "space_group": "Fm-3m (225)", "method": "Plane-wave PAW DFT, on a perfect, fully ordered crystal. r²SCAN, PBEsol and RPBE each relaxed it at 0 K within its space group, and searched its primitive cell for a lower electronic or magnetic state. Each keeps its own lattice. The main method is r²SCAN, whose lattice and moments any further method takes, with no such search. Spin–orbit coupling is left out unless it's named. The linearised Boltzmann equation was solved with harmonic phonons and their couplings from density-functional perturbation theory. It leaves out thermal expansion, anharmonicity, defects, and scattering by other electrons or by spins. A mean resistivity is that of the mean conductivity. A mean free path is the Fermi surface's ρλ over the resistivity, unless it's weighted by the current.", "lab_check": "This method missed its lab check. At room temperature the main method differed from the measured phonon-limited resistivities of 10 compounds by a factor of 1.6 on average (7 too low). Studies of one compound can differ by 70%. It differed from 16 less certain values, most of which include defects' resistance, by a factor of 1.9 on average (15 too low).", "conventional_cell_by_method": {"r²SCAN": {"a_A": 5.3861}, "PBEsol": {"a_A": 5.3899}, "RPBE": {"a_A": 5.479}}, "primitive_cell_in_r²SCAN": {"vectors_A": [[0.0, 2.693, 2.693], [2.693, 0.0, 2.693], [2.693, 2.693, 0.0]], "fractional_sites": [["Ni", 0.0, 0.0, 0.0], ["Si", 0.25, 0.25, 0.25], ["Si", 0.75, 0.75, 0.75]]}, "by_method": {"r²SCAN": {"resistivity_uohm_cm": {"295 K": 11.4, "373 K": 15.0, "673 K": 27.9}, "at_295_K": {"mean_free_path_nm": 12.1, "current_weighted_mean_free_path_nm": 14.3}, "on_the_0_K_Fermi_surface": {"electron_phonon_coupling": 0.275, "transport_coupling": 0.313, "log_mean_phonon_meV": 19.9, "squared_plasma_energy_eV2": 28.7}}, "PBEsol": {"resistivity_uohm_cm": {"295 K": 10.8, "373 K": 14.2, "673 K": 26.6}, "at_295_K": {"mean_free_path_nm": 11.9, "current_weighted_mean_free_path_nm": 13.7}, "on_the_0_K_Fermi_surface": {"electron_phonon_coupling": 0.269, "transport_coupling": 0.312, "log_mean_phonon_meV": 19.1, "squared_plasma_energy_eV2": 30.6}}, "RPBE": {"resistivity_uohm_cm": {"295 K": 11.5, "373 K": 15.0, "673 K": 28.0}, "at_295_K": {"mean_free_path_nm": 10.9, "current_weighted_mean_free_path_nm": 12.3}, "on_the_0_K_Fermi_surface": {"electron_phonon_coupling": 0.292, "transport_coupling": 0.339, "log_mean_phonon_meV": 18.2, "squared_plasma_energy_eV2": 31.7}}}, "mean_resistivity_at_295_K": {"range_across_methods_as_percent_of_their_mean": 6.0, "over_copper's_in_the_same_functional": {"r²SCAN": 6.89, "PBEsol": 6.69, "RPBE": 6.17}}, "convergence_in_r²SCAN_at_295_K": {"meshes": {"electrons": [20, 20, 20], "phonons": [5, 5, 5], "scattering": [20, 20, 20]}, "compared_with": {"electrons": [28, 28, 28], "phonons": [7, 7, 7], "scattering": [28, 28, 28]}, "largest_change_of_the_resistivity_along_an_axis_percent": 0.1}, "run_times": ["r²SCAN relaxation of the crystal, with a search for lower electronic states, in the DFT code (3 atoms): 20 s on 16 vCPUs (AMD EPYC).", "PBEsol relaxation of the crystal, with a search for lower electronic states, in the DFT code (3 atoms): 10 s on 32 vCPUs (AMD EPYC).", "RPBE relaxation of the crystal, with a search for lower electronic states, in the DFT code (3 atoms): 11 s on 32 vCPUs (AMD EPYC).", "r²SCAN phonons and phonon-limited resistivity, in the DFT code, 3 runs (3 atoms): 199 to 583 s each on 32 vCPUs (AMD EPYC).", "PBEsol phonons and phonon-limited resistivity, in the DFT code, 2 runs (3 atoms): 111 to 160 s each on 32 vCPUs (AMD EPYC).", "RPBE phonons and phonon-limited resistivity, in the DFT code, 2 runs (3 atoms): 102 to 125 s each on 32 vCPUs (AMD EPYC)."]}